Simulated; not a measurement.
{"formula": "Nb5W4Mn", "space_group": "P4/mmm", "property": "magnetic moments under pressure", "method": {"name": "r²SCAN, from cells of slightly less and more volume with the shape and atoms relaxed, at 0 K", "program": "dft", "known_error": "In our tests of r²SCAN on three strongly magnetic metals, the net moment's fall with pressure was within 12% of the measured one in two of them, but three times too small in YFe₂, and in 29 crystals whose d ln m/d ln V was 1 or more, another meta-GGA found no magnetic order in half, and typically differed by a factor of two in the rest."}, "notes": ["The values leave out spin–orbit coupling.", "The remaining notes are on the crystal's structure and ground state.", "r²SCAN can give a metal moments that are too large, or that the real one lacks, and can choose the wrong order."], "values": {"log_moment_slope_with_log_volume": 4.26, "hydrostatic_bulk_modulus_GPa": 198}, "structure": {"cell": {"a": 3.216, "c": 16.013}, "sites": [["Nb", "1a", 0, 0, 0], ["Nb", "2g", 0, 0, 0.2026], ["Nb", "2g", 0, 0, 0.4031], ["W", "2h", 0.5, 0.5, 0.101], ["W", "2h", 0.5, 0.5, 0.3038], ["Mn", "1d", 0.5, 0.5, 0.5]], "relaxed_in": "r²SCAN", "starting_structure": "a guess, made by putting other elements into a known structure and scaling its cell"}, "ground_state": {"method": "r²SCAN", "program": "dft", "energy_above_hull_meV_per_atom": 50, "magnetic_order": "ferrimagnetic"}, "notes_on_the_results": {"notes": ["With 2% less and more volume (steps of 0.02 in ln V), and the shape and atoms relaxed, in the same magnetic order, the pressure changes by +4.13 and −3.79 GPa, which is a bulk modulus of 198 GPa. Each 1% of volume changes a by 0.34% and c by 0.33%.", "The integral of the spin density's size, which is 0.45 μB per atom, changes by −9.26% when squeezed and by +7.78% when stretched, so d ln m/d ln V is 4.26. The net moment changes by −0.128 and +0.132 μB per formula unit."]}, "run_times": {"this_property": ["r²SCAN relaxation in a fixed cell, 5 runs (10 atoms, 512 k-points, spin-polarised): from 10 s (1 step) to 49 s (3 steps) on 16 vCPUs, summing to 2.1 min."]}}